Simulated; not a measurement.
{"formula": "BaLa5Sn3", "space_group": "P6_3/mcm", "property": "orbital make-up of the electronic states", "method": {"name": "r²SCAN, with Löwdin's projections of the states", "program": "our DFT code", "known_error": "In our tests on 61 crystals, our DFT code and VASP agreed within 0.05 eV on a centre and 1 point on a share nine times in ten, but another choice of orbitals often changes a share by 10 to 60% of itself, and typically moves a centre by 0.1 eV, or by 0.3 for an early metal's d and 0.7 for a metal's p."}, "notes": ["Our DFT code projects the states on free atoms' orbitals, made orthogonal by Löwdin's method, and our own script averages over energy, so counts and shares are approximate.", "A shell's centre is the mean energy of the middle 80% of its filled states, over all its element's atoms, and its marks are the means around their 10% and 90% points. Its count includes its share of the bonds, so a formally empty shell has one too.", "Energies are from the Fermi level, and states are counted down to −12 eV, or −17 for Ba 5p, La 5d, Sn 5s and Sn 5p. A shell may have gaps between its marks, so its centre is a mean and needn't be a level. Weight in a distant band can pull a mark far out, and the centre too.", "Densities of states are of both spins, and are converged to about 5%, except beside narrow peaks and in dips. Those at the Fermi level are averaged over about 0.1 eV, so beside a steep edge they take in its tail.", "The rest of the states lies in shells that aren't named, such as most elements' outer s, or in no orbital, as between the atoms. Most metals' empty p shells aren't projected on, so their neighbours' counts and shares take in part of that weight.", "The empty d shell of Ba is projected on for the shares, and not for the counts.", "The d shells of Ba and La are wide enough to take in part of the neighbours' states, so their weight in the filled states and at the Fermi level can be too high.", "The f shell of La is empty in the free atom, so its count is mixed in from other states, and its weight in the filled states and at the Fermi level depends much on the projection.", "These states are calculated without spin–orbit coupling, which would split Ba 5p and Sn 5p.", "The remaining notes are on the crystal's structure and ground state.", "r²SCAN can give a metal moments that are too large, or that the real one lacks, and can choose the wrong order."], "structure": {"cell": {"a": 9.949, "c": 7.034}, "sites": [["Ba", "2b", 0, 0, 0], ["La", "4d", "1/3", "2/3", 0], ["La", "6g", 0.3378, 0, 0.25], ["Sn", "6g", 0.6631, 0, 0.25]], "relaxed_in": "r²SCAN", "starting_structure": "a calculated one from the Alexandria database"}, "values": {"filled_shells": {"Ba 5p": {"electrons_per_atom": 5.9, "centre_eV": -14.43, "lower_mark_eV": -15.1, "upper_mark_eV": -14.0}, "La 5d": {"electrons_per_atom": 2.2, "centre_eV": -1.49, "lower_mark_eV": -4.7, "upper_mark_eV": -0.3}, "La 4f": {"electrons_per_atom": 0.1, "centre_eV": -1.1, "lower_mark_eV": -3.0, "upper_mark_eV": -0.2}, "Sn 5s": {"electrons_per_atom": 1.4, "centre_eV": -7.05, "lower_mark_eV": -7.3, "upper_mark_eV": -6.6}, "Sn 5p": {"electrons_per_atom": 3.1, "centre_eV": -1.78, "lower_mark_eV": -2.7, "upper_mark_eV": -1.0}}, "states_at_the_fermi_level_per_eV_per_atom": 0.7, "mean_states_per_eV_per_atom_in_ranges_from_the_fermi_level": {"−1.5 to 0 eV": 0.78, "−0.3 to 0 eV": 0.61, "0 to 0.3 eV": 0.83, "0 to 1.5 eV": 1.28}, "shares_at_the_fermi_level_percent": {"La 5d": 58, "Ba 5d": 21, "Sn 5p": 7, "La 4f": 7, "Sn 5s": 1, "the rest": 7}, "states_at_the_fermi_level_per_eV_per_atom_of_its_element": {"Ba 5d": 1.3, "La 5d": 0.73, "La 4f": 0.088, "Sn 5s": 0.015, "Sn 5p": 0.16}}, "ground_state": {"method": "r²SCAN", "program": "our DFT code", "energy_above_hull_meV_per_atom": 40, "magnetic_order": "ferromagnetic"}, "notes_on_the_results": {"notes": ["Within 1.5 eV of the Fermi level the density of states, per eV and atom and averaged over about 0.1 eV, is highest (2.60) at the upper end of that range. Within 1.5 eV of the Fermi level it is lowest (0.49) at −0.80 eV."]}, "run_times": {"this_property": ["Our DFT code, r²SCAN single point with density of states, 2 runs (18 atoms, 80 k-points, 640-point k-mesh for the density of states, spin-polarised): 81 s to 3.3 min each on 16 vCPUs.", "Of these, the runs added for the analysis of the shells (methods run: r²SCAN) used 53 vCPU-minutes.", "Of these, the runs added for the analysis of the Fermi level (methods run: r²SCAN) used 22 vCPU-minutes.", "A calculation may also rest on runs that weren't added for it."]}}